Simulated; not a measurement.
{"material": "ZrN on InGaP₂(110)", "family": "semiconductors under one contact", "design": {"semiconductor": "InGaP2", "face": "(110)", "contact": "ZrN"}, "name": "ZrN on InGaP₂(110)", "semiconductor": "InGaP2", "semiconductor_face": "(110)", "contact": "ZrN", "contact_structure": "rock salt", "contact_space_group": "Fm-3m", "spin": "none, so any magnetic order is left out", "terminating_element": null, "segregated_element": null, "method": "Periodic cells of alternating semiconductor and contact, each with two interfaces and its own orientation of the contact, which takes the strain. The learned potential PET-MAD chose each cell's endings and arrangement. Our DFT code then relaxed all but the semiconductor's middle in r²SCAN (with that build's own PAW datasets, at 510 eV). That build's own runs of the bulk crystals set its energies and levels against tables of the crystals' lattices, energies of formation and HSE06 band edges. Those tables and the comparison with measurements were made beforehand, with older builds of our DFT code. A barrier joins r²SCAN's Fermi level to the bulk's HSE06 band edges through the electrostatic potential in that middle, with spin–orbit coupling in the valence edge. It and the interface energy are means of the cell's two interfaces. The interface energy is against the bulk semiconductor and the strained contact, whose strain energy is the learned potential's, at the chemical potentials given, which are in the middle of any range that is left free, and against the pure element for any added atoms. That with no reservoir has each cell at the potentials that favour it least, of those that the two crystals allow with the difference between the two mixed elements held as given. A relaxation has settled once its forces are under 0.12 eV/Å and the next step promises under 0.03 eV, or once they are under 0.35 eV/Å and two steps have gained under 0.03 eV.", "check_against_measurements": {"summary": "The calculated electron barriers were compared with 84 published values, for cleanly laid metals and a few silicides on 16 semiconductors, and their difference between two semiconductors under one contact was 0.42 eV off (root mean square), or 0.38 eV without two partly finished cases. Diamond, SiC, GaN and ZnO were then set aside, as their barriers had been 0.6 to 1.2 eV off in separate checks of changing the contact, and on the other eleven it was 0.30 eV off, against 0.58 eV for predicting none, with barriers that were 0.16 eV too low on average, and nearly 0.4 eV on ZnS, ZnTe and CdTe. The difference between two contacts on one III–V crystal was worse than predicting none, and so was that between two nitrides or other such compounds on Si or Ge. On Ge, counting a later comparison, six of the seven contacts that were calculated under 0.35 eV measure 0.49 to 0.60. The ordered alloys, InAs, GaSb, AlSb, AlP, BP, BAs, BeTe, CdSe, the polar faces of CdS, compound contacts on any of these but Si and Ge, hole barriers, interface energies and the effect of changing the face are unchecked.", "properties": {"electron barrier": {"bar": "missed, with an error in a change of 0.42 eV, against a bar of 0.40 and 1.50 for predicting no change, once two partly finished cases are counted", "least_change_taken_as_resolved": "0.45 eV"}}, "failed": {"a barrier's change between two contacts on one III–V crystal": "an error in a change of 0.22 eV, against a bar of 0.40 and 0.17 for predicting no change", "a barrier's change between two nitrides or other such compounds on Si or Ge": "an error in a change of 0.36 eV, against a bar of 0.40 and 0.26 for predicting no change"}}, "notes": ["every interface is clean and at 0 K; the search lets the outer 3 to 4 Å of each crystal mix, which for a reactive metal can take up most or all of the contact, as that may be only 11 Å thick", "the search is short and can miss the lowest arrangement, and the barriers have no image lowering or band bending", "the k-mesh is shifted to leave out the zone's centre, so states at a band's very edge aren't sampled; a negative barrier means that the Fermi level lies in the band, and its size is rough", "VASP supplied the band edges' small steps from the k-mesh to the true extrema, and the spin–orbit shift", "the two mixed elements' chemical potentials differ as the energies of formation of InP and GaP do, or as nearly as the contact allows", "InGaP₂ is an ordered crystal, which stands for the alloy with equal parts"], "electron_barrier_eV": 0.68, "hole_barrier_eV": 1.06, "hse06_band_gap_eV": 1.73, "interface_energy_J_per_m2": 1.45, "interface_energy_with_no_reservoir_J_per_m2": 2.69, "values_are": "means over the cells", "cells_without_a_result": 0, "barrier_standard_error_eV": 0.12, "barrier_standard_error_is": "from the difference between a cell's two interfaces", "chemical_potentials_against_the_elements_eV": {"In": -0.35, "Ga": -0.64, "P": -0.35, "Zr": -1.94, "N": -1.94}, "cells": [{"contact_face": "(110)", "contact_strains_percent": [1.7, 0.8], "area_angstrom2": 45.7, "formula": "Ga12In12N23P25Zr28", "electron_barrier_eV": 0.77, "hole_barrier_eV": 0.96, "interface_energy_J_per_m2": 1.57, "rough_electron_barriers_at_the_semiconductors_upper_and_lower_faces_from_the_field_in_its_middle_eV": [0.42, 1.13], "depth_of_the_deepest_atom_whose_bonding_differs_from_the_bulks_angstrom": 3.8, "k_mesh": [6, 4, 1], "largest_force_eV_per_angstrom": 0.068, "relaxation_settled": true, "thickest_mixed_layer_angstrom": 1.4, "contact_atoms": 51, "contact_atoms_over_3.6_angstrom_from_the_semiconductors": 31, "structure_from_the_learned_potential": {"lattice_angstrom": [[0.0, 5.714, 0.0], [-8.004, 0.0, 0.0], [1.261, -1.388, 38.962]], "species": ["Zr", "Zr", "Zr", "N", "N", "N", "Zr", "N", "Zr", "Zr", "N", "N", "N", "Zr", "Zr", "N", "Zr", "P", "Zr", "Zr", "P", "P", "In", "Ga", "Ga", "In", "In", "P", "P", "Ga", "P", "Ga", "P", "P", "In", "P", "In", "Ga", "P", "Ga", "P", "P", "In", "P", "In", "Ga", "P", "Ga", "P", "P", "In", "P", "In", "Ga", "P", "Ga", "P", "P", "P", "In", "In", "Ga", "Ga", "P", "P", "In", "P", "P", "Zr", "Zr", "N", "Zr", "N", "Zr", "Zr", "N", "Zr", "N", "N", "Zr", "Zr", "N", "N", "N", "Zr", "N", "Zr", "Zr", "N", "N", "N", "Zr", "Zr", "Zr", "N", "N", "N", "Zr", "Zr", "Zr"], "cartesian_positions_angstrom": [[-3.784, 3.328, -16.725], [-6.466, 1.423, -16.701], [-1.11, 5.233, -16.673], [-7.791, 3.323, -16.708], [-5.123, 5.223, -16.691], [-2.436, 1.431, -16.687], [-6.464, 4.242, -15.079], [-5.104, 2.354, -15.084], [-1.117, 2.402, -15.056], [-3.78, 0.474, -15.051], [-2.459, 4.297, -15.065], [-7.785, 0.468, -15.048], [-5.101, 5.207, -13.591], [-3.745, 3.312, -13.579], [-6.407, 1.32, -13.546], [-2.494, 1.463, -13.493], [-1.2, 5.333, -13.458], [-7.769, 3.326, -12.925], [-5.776, 4.601, -11.697], [-1.678, 2.025, -11.517], [-2.82, 4.432, -11.381], [-7.647, 0.544, -11.22], [-5.275, 1.86, -10.684], [-0.436, 4.218, -10.177], [-3.487, 5.914, -9.644], [-2.078, 2.549, -8.201], [-5.994, 2.872, -8.088], [-3.91, 4.386, -7.912], [-0.109, 4.236, -7.851], [-4.002, 0.0, -6.003], [-6.003, 1.308, -6.003], [-0.0, 0.0, -6.003], [-2.001, 1.308, -6.003], [-4.002, 4.406, -4.002], [-6.003, 2.857, -4.002], [-0.0, 4.406, -4.002], [-2.001, 2.857, -4.002], [-4.002, 0.0, -2.001], [-6.003, 1.308, -2.001], [-0.0, 0.0, -2.001], [-2.001, 1.308, -2.001], [-4.002, 4.406, 0.0], [-6.003, 2.857, 0.0], [-0.0, 4.406, 0.0], [-2.001, 2.857, 0.0], [-4.002, 0.0, 2.001], [-6.003, 1.308, 2.001], [-0.0, 0.0, 2.001], [-2.001, 1.308, 2.001], [-4.002, 4.406, 4.002], [-6.003, 2.857, 4.002], [-0.0, 4.406, 4.002], [-2.001, 2.857, 4.002], [-4.002, 0.0, 6.003], [-6.003, 1.308, 6.003], [-0.0, 0.0, 6.003], [-2.001, 1.308, 6.003], [-7.994, 4.291, 7.852], [-4.04, 4.445, 8.049], [-2.064, 2.847, 8.018], [-5.961, 2.806, 8.084], [-0.058, 5.637, 9.688], [-3.869, 5.647, 10.084], [-1.95, 1.32, 10.034], [-6.199, 1.286, 10.232], [-0.752, 4.715, 11.947], [-3.726, 3.922, 11.982], [-6.936, 2.214, 12.101], [-2.277, 1.948, 12.616], [-5.288, 5.807, 12.637], [-3.842, 1.02, 14.085], [-5.204, 2.954, 14.089], [-6.48, 4.842, 14.192], [-2.543, 4.776, 14.261], [-7.846, 0.962, 14.28], [-1.21, 2.84, 14.294], [-7.852, 3.83, 15.698], [-6.516, 1.967, 15.778], [-3.875, 3.834, 15.794], [-2.564, 1.905, 15.802], [-5.169, 5.79, 15.804], [-1.176, 5.726, 15.819], [-6.523, 4.798, 17.394], [-1.184, 2.891, 17.398], [-5.199, 2.907, 17.397], [-3.86, 0.988, 17.441], [-2.523, 4.787, 17.427], [-7.858, 0.987, 17.431], [-6.523, 1.945, 19.025], [-3.86, 3.842, 19.034], [-1.186, 5.745, 19.028], [-5.192, 5.754, 19.036], [-2.526, 1.938, 19.038], [-7.858, 3.845, 19.031], [-6.53, 4.792, 20.646], [-3.859, 0.982, 20.65], [-1.18, 2.899, 20.646], [-5.197, 2.89, 20.642], [-2.52, 4.797, 20.641], [-7.859, 0.989, 20.644]]}, "structure_relaxed_in_r2scan": {"lattice_angstrom": [[0.0, 5.714, 0.0], [-8.004, 0.0, 0.0], [1.278, -1.415, 38.977]], "species": ["Zr", "Zr", "Zr", "N", "N", "N", "Zr", "N", "Zr", "Zr", "N", "N", "N", "Zr", "Zr", "N", "Zr", "P", "Zr", "Zr", "P", "P", "In", "Ga", "Ga", "In", "In", "P", "P", "Ga", "P", "Ga", "P", "P", "In", "P", "In", "Ga", "P", "Ga", "P", "P", "In", "P", "In", "Ga", "P", "Ga", "P", "P", "In", "P", "In", "Ga", "P", "Ga", "P", "P", "P", "In", "In", "Ga", "Ga", "P", "P", "In", "P", "P", "Zr", "Zr", "N", "Zr", "N", "Zr", "Zr", "N", "Zr", "N", "N", "Zr", "Zr", "N", "N", "N", "Zr", "N", "Zr", "Zr", "N", "N", "N", "Zr", "Zr", "Zr", "N", "N", "N", "Zr", "Zr", "Zr"], "cartesian_positions_angstrom": [[-3.8, 3.345, -16.73], [-6.461, 1.446, -16.72], [-1.131, 5.274, -16.678], [-7.808, 3.343, -16.736], [-5.13, 5.25, -16.725], [-2.452, 1.46, -16.722], [-6.473, 4.282, -15.091], [-5.116, 2.386, -15.117], [-1.116, 2.425, -15.068], [-3.795, 0.503, -15.06], [-2.48, 4.321, -15.118], [-7.799, 0.495, -15.111], [-5.111, 5.227, -13.607], [-3.754, 3.343, -13.578], [-6.426, 1.34, -13.564], [-2.512, 1.501, -13.525], [-1.221, 5.36, -13.486], [-7.775, 3.367, -12.958], [-5.755, 4.632, -11.717], [-1.623, 2.077, -11.608], [-2.825, 4.478, -11.395], [-7.654, 0.54, -11.218], [-5.269, 1.89, -10.696], [-0.422, 4.209, -10.132], [-3.529, 5.933, -9.631], [-2.111, 2.497, -8.246], [-5.989, 2.878, -8.103], [-3.908, 4.386, -7.91], [-0.142, 4.196, -7.822], [-4.002, 0.0, -6.003], [-6.003, 1.308, -6.003], [0.0, 0.0, -6.003], [-2.001, 1.308, -6.003], [-4.002, 4.406, -4.002], [-6.003, 2.857, -4.002], [0.0, 4.406, -4.002], [-2.001, 2.857, -4.002], [-4.002, 0.0, -2.001], [-6.003, 1.308, -2.001], [0.0, 0.0, -2.001], [-2.001, 1.308, -2.001], [-4.002, 4.406, 0.0], [-6.003, 2.857, 0.0], [0.0, 4.406, 0.0], [-2.001, 2.857, 0.0], [-4.002, 0.0, 2.001], [-6.003, 1.308, 2.001], [0.0, 0.0, 2.001], [-2.001, 1.308, 2.001], [-4.002, 4.406, 4.002], [-6.003, 2.857, 4.002], [0.0, 4.406, 4.002], [-2.001, 2.857, 4.002], [-4.002, 0.0, 6.003], [-6.003, 1.308, 6.003], [0.0, 0.0, 6.003], [-2.001, 1.308, 6.003], [-8.01, 4.295, 7.853], [-4.049, 4.451, 8.049], [-2.074, 2.843, 8.033], [-5.972, 2.811, 8.079], [-0.052, 5.637, 9.713], [-3.835, 5.654, 10.096], [-1.93, 1.332, 10.057], [-6.217, 1.319, 10.228], [-0.625, 4.668, 12.01], [-3.723, 3.914, 11.981], [-6.951, 2.212, 12.088], [-2.372, 1.927, 12.639], [-5.264, 5.843, 12.62], [-3.846, 1.015, 14.107], [-5.182, 2.993, 14.073], [-6.448, 4.858, 14.19], [-2.541, 4.725, 14.238], [-7.851, 0.965, 14.274], [-1.227, 2.795, 14.295], [-7.846, 3.83, 15.686], [-6.519, 1.968, 15.785], [-3.866, 3.838, 15.824], [-2.567, 1.894, 15.776], [-5.164, 5.796, 15.764], [-1.177, 5.728, 15.812], [-6.518, 4.801, 17.38], [-1.182, 2.885, 17.38], [-5.203, 2.907, 17.389], [-3.866, 0.978, 17.445], [-2.496, 4.79, 17.421], [-7.865, 0.98, 17.446], [-6.511, 1.949, 18.996], [-3.859, 3.838, 19.0], [-1.192, 5.742, 19.025], [-5.182, 5.747, 19.032], [-2.524, 1.936, 19.031], [-7.857, 3.843, 19.026], [-6.53, 4.789, 20.667], [-3.86, 0.985, 20.653], [-1.175, 2.896, 20.664], [-5.204, 2.886, 20.627], [-2.518, 4.788, 20.612], [-7.848, 0.991, 20.609]]}}, {"contact_face": "(111)", "contact_strains_percent": [1.7, -1.3], "area_angstrom2": 91.5, "formula": "Ga32In28N50P62Zr59", "electron_barrier_eV": 0.58, "hole_barrier_eV": 1.16, "interface_energy_J_per_m2": 1.54, "rough_electron_barriers_at_the_semiconductors_upper_and_lower_faces_from_the_field_in_its_middle_eV": [0.47, 0.68], "k_mesh": [6, 2, 1], "largest_force_eV_per_angstrom": 0.09, "relaxation_settled": true, "thickest_mixed_layer_angstrom": 0.0, "contact_atoms": 109, "contact_atoms_over_3.6_angstrom_from_the_semiconductors": 82, "structure_from_the_learned_potential": {"lattice_angstrom": [[0.0, 5.714, 0.0], [-16.008, 0.0, 0.0], [-1.874, 0.482, 45.721]], "species": ["Zr", "Zr", "Zr", "Zr", "Zr", "Zr", "Zr", "Zr", "Zr", "Zr", "N", "N", "N", "N", "N", "N", "N", "N", "N", "N", "Zr", "Zr", "Zr", "Zr", "Zr", "Zr", "Zr", "Zr", "Zr", "P", "P", "P", "P", "P", "Ga", "Ga", "Ga", "Ga", "In", "In", "In", "In", "P", "P", "P", "P", "P", "P", "P", "P", "Ga", "Ga", "Ga", "Ga", "In", "In", "In", "In", "P", "P", "P", "P", "Ga", "P", "Ga", "P", "Ga", "P", "Ga", "P", "P", "In", "P", "In", "P", "In", "P", "In", "Ga", "P", "Ga", "P", "Ga", "P", "Ga", "P", "P", "In", "P", "In", "P", "In", "P", "In", "Ga", "P", "Ga", "P", "Ga", "P", "Ga", "P", "P", "In", "P", "In", "P", "In", "P", "In", "Ga", "P", "Ga", "P", "Ga", "P", "Ga", "P", "P", "P", "P", "P", "In", "In", "In", "In", "Ga", "Ga", "Ga", "Ga", "P", "P", "P", "P", "P", "P", "P", "In", "P", "In", "In", "In", "Ga", "Ga", "Ga", "Ga", "P", "P", "P", "P", "P", "Zr", "Zr", "Zr", "Zr", "Zr", "Zr", "Zr", "Zr", "Zr", "Zr", "N", "N", "N", "N", "N", "N", "N", "N", "N", "N", "Zr", "Zr", "Zr", "Zr", "Zr", "Zr", "Zr", "Zr", "Zr", "Zr", "N", "N", "N", "N", "N", "N", "N", "N", "N", "N", "Zr", "Zr", "Zr", "Zr", "Zr", "Zr", "Zr", "Zr", "Zr", "Zr", "N", "N", "N", "N", "N", "N", "N", "N", "N", "N", "Zr", "Zr", "Zr", "Zr", "Zr", "Zr", "Zr", "Zr", "Zr", "Zr", "N", "N", "N", "N", "N", "N", "N", "N", "N", "N"], "cartesian_positions_angstrom": [[-5.987, 4.938, -18.965], [-9.22, 4.8, -18.896], [-2.756, 4.801, -18.897], [-4.423, 1.983, -18.875], [-7.552, 1.981, -18.874], [-1.203, 1.965, -18.797], [-10.774, 1.963, -18.797], [-13.993, 1.96, -18.74], [-12.385, 4.805, -18.737], [-15.602, 4.806, -18.738], [-5.985, 3.075, -17.782], [-7.584, 5.757, -17.694], [-4.391, 5.758, -17.689], [-2.856, 2.922, -17.516], [-9.117, 2.92, -17.515], [-1.275, 5.775, -17.434], [-10.696, 5.775, -17.432], [-13.99, 5.753, -17.389], [-15.616, 2.929, -17.396], [-12.366, 2.928, -17.395], [-7.46, 3.955, -16.406], [-4.513, 3.956, -16.4], [-2.997, 0.998, -16.315], [-8.978, 0.996, -16.313], [-15.671, 1.036, -16.185], [-12.312, 1.036, -16.183], [-10.671, 3.823, -16.139], [-1.306, 3.824, -16.138], [-13.995, 3.842, -16.08], [-5.991, 2.107, -14.841], [-6.003, 5.592, -14.706], [-10.439, 1.72, -14.265], [-1.534, 1.721, -14.265], [-13.988, 1.534, -14.178], [-3.434, 5.151, -14.046], [-8.554, 5.13, -14.05], [-15.853, 5.372, -13.908], [-12.121, 5.366, -13.911], [-5.994, 2.818, -12.339], [-13.995, 2.863, -12.002], [-1.88, 2.798, -11.973], [-10.105, 2.795, -11.97], [-3.906, 4.296, -11.941], [-8.08, 4.293, -11.939], [-12.028, 4.431, -11.82], [-15.963, 4.431, -11.82], [-5.996, 1.303, -10.208], [-10.006, 1.26, -9.991], [-1.984, 1.262, -9.994], [-13.999, 1.332, -9.987], [-4.003, 5.691, -10.006], [-7.99, 5.69, -10.006], [-12.022, 5.743, -9.862], [-15.977, 5.744, -9.863], [-5.998, 2.788, -8.088], [-9.967, 2.857, -8.003], [-2.029, 2.857, -8.003], [-14.003, 2.869, -7.974], [-4.03, 4.399, -8.014], [-7.965, 4.398, -8.013], [-0.005, 4.381, -7.956], [-11.992, 4.38, -7.955], [-12.006, 0.0, -6.003], [-14.007, 1.308, -6.003], [-8.004, 0.0, -6.003], [-10.005, 1.308, -6.003], [-4.002, 0.0, -6.003], [-6.003, 1.308, -6.003], [-0.0, 0.0, -6.003], [-2.001, 1.308, -6.003], [-12.006, 4.406, -4.002], [-14.007, 2.857, -4.002], [-8.004, 4.406, -4.002], [-10.005, 2.857, -4.002], [-4.002, 4.406, -4.002], [-6.003, 2.857, -4.002], [-0.0, 4.406, -4.002], [-2.001, 2.857, -4.002], [-12.006, 0.0, -2.001], [-14.007, 1.308, -2.001], [-8.004, 0.0, -2.001], [-10.005, 1.308, -2.001], [-4.002, 0.0, -2.001], [-6.003, 1.308, -2.001], [-0.0, 0.0, -2.001], [-2.001, 1.308, -2.001], [-12.006, 4.406, 0.0], [-14.007, 2.857, 0.0], [-8.004, 4.406, 0.0], [-10.005, 2.857, 0.0], [-4.002, 4.406, 0.0], [-6.003, 2.857, 0.0], [-0.0, 4.406, 0.0], [-2.001, 2.857, 0.0], [-12.006, 0.0, 2.001], [-14.007, 1.308, 2.001], [-8.004, 0.0, 2.001], [-10.005, 1.308, 2.001], [-4.002, 0.0, 2.001], [-6.003, 1.308, 2.001], [-0.0, 0.0, 2.001], [-2.001, 1.308, 2.001], [-12.006, 4.406, 4.002], [-14.007, 2.857, 4.002], [-8.004, 4.406, 4.002], [-10.005, 2.857, 4.002], [-4.002, 4.406, 4.002], [-6.003, 2.857, 4.002], [-0.0, 4.406, 4.002], [-2.001, 2.857, 4.002], [-12.006, 0.0, 6.003], [-14.007, 1.308, 6.003], [-8.004, 0.0, 6.003], [-10.005, 1.308, 6.003], [-4.002, 0.0, 6.003], [-6.003, 1.308, 6.003], [-0.0, 0.0, 6.003], [-2.001, 1.308, 6.003], [-0.002, 4.365, 7.973], [-8.013, 4.394, 7.982], [-12.018, 4.399, 7.996], [-3.993, 4.4, 7.994], [-5.991, 2.867, 7.984], [-10.028, 2.86, 7.997], [-14.007, 2.825, 8.031], [-2.007, 2.822, 8.038], [-8.036, 5.797, 9.878], [-16.002, 5.65, 9.944], [-12.027, 5.692, 9.978], [-3.986, 5.698, 9.977], [-6.004, 1.294, 9.988], [-10.04, 1.326, 10.03], [-14.019, 1.25, 10.049], [-1.983, 1.244, 10.059], [-16.005, 4.208, 11.844], [-8.055, 4.599, 11.874], [-3.982, 4.282, 11.878], [-6.135, 2.97, 11.852], [-12.032, 4.293, 11.922], [-9.936, 2.898, 12.01], [-13.995, 2.671, 12.138], [-2.015, 2.65, 12.164], [-15.869, 5.106, 13.932], [-7.981, 5.467, 14.057], [-4.12, 4.96, 14.085], [-12.022, 5.0, 14.125], [-4.262, 1.698, 14.216], [-6.476, 2.114, 14.256], [-13.939, 1.226, 14.294], [-1.409, 1.383, 14.363], [-9.573, 2.192, 14.41], [-7.865, 3.33, 16.203], [-14.259, 3.319, 16.239], [-1.412, 3.337, 16.243], [-6.205, 0.459, 16.242], [-4.641, 3.306, 16.259], [-11.08, 3.349, 16.291], [-15.834, 0.526, 16.312], [-3.038, 0.495, 16.299], [-9.509, 0.475, 16.312], [-12.679, 0.459, 16.423], [-7.858, 1.417, 17.506], [-6.25, 4.28, 17.529], [-9.478, 4.256, 17.541], [-15.852, 4.283, 17.587], [-3.033, 4.271, 17.577], [-11.072, 1.445, 17.592], [-4.655, 1.418, 17.596], [-1.438, 1.458, 17.62], [-12.695, 4.277, 17.633], [-14.258, 1.456, 17.646], [-7.86, 5.236, 18.856], [-6.27, 2.386, 18.862], [-9.454, 2.385, 18.878], [-1.454, 5.239, 18.894], [-4.655, 5.235, 18.882], [-3.057, 2.396, 18.895], [-15.862, 2.406, 18.922], [-14.284, 5.234, 18.928], [-12.663, 2.406, 18.926], [-11.06, 5.236, 18.921], [-4.656, 3.347, 20.207], [-3.049, 0.491, 20.22], [-7.854, 3.364, 20.198], [-6.255, 0.502, 20.194], [-11.058, 3.349, 20.232], [-9.455, 0.503, 20.212], [-14.268, 3.344, 20.251], [-12.67, 0.49, 20.244], [-1.456, 3.346, 20.231], [-15.871, 0.494, 20.244], [-7.857, 1.472, 21.535], [-6.252, 4.327, 21.535], [-11.067, 1.459, 21.571], [-9.462, 4.326, 21.543], [-14.272, 1.445, 21.602], [-12.675, 4.311, 21.589], [-1.456, 1.446, 21.59], [-15.871, 4.306, 21.599], [-4.651, 1.459, 21.554], [-3.05, 4.313, 21.57], [-6.246, 2.443, 22.857], [-4.641, 5.282, 22.876], [-9.466, 2.442, 22.863], [-7.855, 5.305, 22.851], [-12.681, 2.408, 22.905], [-11.075, 5.279, 22.884], [-15.868, 2.401, 22.923], [-14.278, 5.261, 22.921], [-3.041, 2.412, 22.896], [-1.448, 5.264, 22.916], [-9.478, 0.549, 24.164], [-7.858, 3.413, 24.161], [-12.686, 0.519, 24.233], [-11.083, 3.384, 24.199], [-15.868, 0.512, 24.269], [-14.277, 3.371, 24.261], [-3.039, 0.522, 24.227], [-1.449, 3.373, 24.256], [-6.24, 0.55, 24.16], [-4.638, 3.387, 24.193], [-7.858, 1.55, 25.458], [-6.241, 4.368, 25.488], [-11.073, 1.49, 25.538], [-9.476, 4.365, 25.488], [-14.273, 1.471, 25.619], [-12.697, 4.321, 25.566], [-1.449, 1.474, 25.617], [-15.866, 4.336, 25.637], [-4.645, 1.493, 25.537], [-3.024, 4.325, 25.564]]}, "structure_relaxed_in_r2scan": {"lattice_angstrom": [[0.0, 5.714, 0.0], [-16.008, 0.0, 0.0], [-1.864, 0.396, 45.723]], "species": ["Zr", "Zr", "Zr", "Zr", "Zr", "Zr", "Zr", "Zr", "Zr", "Zr", "N", "N", "N", "N", "N", "N", "N", "N", "N", "N", "Zr", "Zr", "Zr", "Zr", "Zr", "Zr", "Zr", "Zr", "Zr", "P", "P", "P", "P", "P", "Ga", "Ga", "Ga", "Ga", "In", "In", "In", "In", "P", "P", "P", "P", "P", "P", "P", "P", "Ga", "Ga", "Ga", "Ga", "In", "In", "In", "In", "P", "P", "P", "P", "Ga", "P", "Ga", "P", "Ga", "P", "Ga", "P", "P", "In", "P", "In", "P", "In", "P", "In", "Ga", "P", "Ga", "P", "Ga", "P", "Ga", "P", "P", "In", "P", "In", "P", "In", "P", "In", "Ga", "P", "Ga", "P", "Ga", "P", "Ga", "P", "P", "In", "P", "In", "P", "In", "P", "In", "Ga", "P", "Ga", "P", "Ga", "P", "Ga", "P", "P", "P", "P", "P", "In", "In", "In", "In", "Ga", "Ga", "Ga", "Ga", "P", "P", "P", "P", "P", "P", "P", "In", "P", "In", "In", "In", "Ga", "Ga", "Ga", "Ga", "P", "P", "P", "P", "P", "Zr", "Zr", "Zr", "Zr", "Zr", "Zr", "Zr", "Zr", "Zr", "Zr", "N", "N", "N", "N", "N", "N", "N", "N", "N", "N", "Zr", "Zr", "Zr", "Zr", "Zr", "Zr", "Zr", "Zr", "Zr", "Zr", "N", "N", "N", "N", "N", "N", "N", "N", "N", "N", "Zr", "Zr", "Zr", "Zr", "Zr", "Zr", "Zr", "Zr", "Zr", "Zr", "N", "N", "N", "N", "N", "N", "N", "N", "N", "N", "Zr", "Zr", "Zr", "Zr", "Zr", "Zr", "Zr", "Zr", "Zr", "Zr", "N", "N", "N", "N", "N", "N", "N", "N", "N", "N"], "cartesian_positions_angstrom": [[-5.984, 4.987, -18.936], [-9.205, 4.858, -18.882], [-2.764, 4.852, -18.887], [-4.424, 2.052, -18.857], [-7.542, 2.055, -18.858], [-1.197, 2.049, -18.778], [-10.775, 2.04, -18.76], [-13.988, 2.046, -18.753], [-12.376, 4.889, -18.742], [-15.602, 4.894, -18.741], [-5.982, 3.121, -17.76], [-7.586, 5.842, -17.726], [-4.379, 5.837, -17.718], [-2.852, 2.994, -17.57], [-9.121, 2.992, -17.567], [-1.26, 5.843, -17.475], [-10.705, 5.841, -17.468], [-13.988, 5.885, -17.435], [-15.602, 3.025, -17.451], [-12.372, 3.025, -17.436], [-7.47, 4.021, -16.402], [-4.503, 4.021, -16.396], [-2.979, 1.078, -16.369], [-8.949, 1.089, -16.35], [-15.648, 1.132, -16.178], [-12.338, 1.133, -16.174], [-10.642, 3.9, -16.191], [-1.32, 3.879, -16.189], [-13.986, 3.912, -16.161], [-6.014, 2.102, -14.85], [-6.026, 5.578, -14.775], [-10.36, 1.712, -14.234], [-1.621, 1.755, -14.244], [-13.99, 1.992, -14.365], [-3.014, 5.106, -14.097], [-8.984, 5.085, -14.091], [-16.271, 5.194, -13.967], [-11.722, 5.173, -13.964], [-6.004, 2.922, -12.405], [-14.007, 2.828, -11.993], [-1.903, 2.803, -11.898], [-10.101, 2.797, -11.903], [-3.888, 4.363, -12.02], [-8.119, 4.361, -12.006], [-12.049, 4.402, -11.8], [-15.958, 4.408, -11.806], [-5.999, 1.347, -10.247], [-10.006, 1.242, -9.952], [-1.997, 1.243, -9.952], [-14.006, 1.308, -9.973], [-4.019, 5.697, -10.049], [-7.98, 5.7, -10.043], [-12.024, 5.721, -9.874], [-15.986, 5.72, -9.874], [-6.001, 2.784, -8.108], [-9.962, 2.868, -8.004], [-2.042, 2.868, -8.005], [-14.006, 2.862, -7.988], [-4.044, 4.411, -8.023], [-7.959, 4.41, -8.021], [-0.008, 4.376, -7.943], [-11.996, 4.376, -7.943], [-12.006, 0.0, -6.003], [-14.007, 1.308, -6.003], [-8.004, 0.0, -6.003], [-10.005, 1.308, -6.003], [-4.002, 0.0, -6.003], [-6.003, 1.308, -6.003], [0.0, 0.0, -6.003], [-2.001, 1.308, -6.003], [-12.006, 4.406, -4.002], [-14.007, 2.857, -4.002], [-8.004, 4.406, -4.002], [-10.005, 2.857, -4.002], [-4.002, 4.406, -4.002], [-6.003, 2.857, -4.002], [0.0, 4.406, -4.002], [-2.001, 2.857, -4.002], [-12.006, 0.0, -2.001], [-14.007, 1.308, -2.001], [-8.004, 0.0, -2.001], [-10.005, 1.308, -2.001], [-4.002, 0.0, -2.001], [-6.003, 1.308, -2.001], [0.0, 0.0, -2.001], [-2.001, 1.308, -2.001], [-12.006, 4.406, 0.0], [-14.007, 2.857, 0.0], [-8.004, 4.406, 0.0], [-10.005, 2.857, 0.0], [-4.002, 4.406, 0.0], [-6.003, 2.857, 0.0], [0.0, 4.406, 0.0], [-2.001, 2.857, 0.0], [-12.006, 0.0, 2.001], [-14.007, 1.308, 2.001], [-8.004, 0.0, 2.001], [-10.005, 1.308, 2.001], [-4.002, 0.0, 2.001], [-6.003, 1.308, 2.001], [0.0, 0.0, 2.001], [-2.001, 1.308, 2.001], [-12.006, 4.406, 4.002], [-14.007, 2.857, 4.002], [-8.004, 4.406, 4.002], [-10.005, 2.857, 4.002], [-4.002, 4.406, 4.002], [-6.003, 2.857, 4.002], [0.0, 4.406, 4.002], [-2.001, 2.857, 4.002], [-12.006, 0.0, 6.003], [-14.007, 1.308, 6.003], [-8.004, 0.0, 6.003], [-10.005, 1.308, 6.003], [-4.002, 0.0, 6.003], [-6.003, 1.308, 6.003], [0.0, 0.0, 6.003], [-2.001, 1.308, 6.003], [0.0, 4.373, 7.97], [-8.013, 4.395, 7.979], [-12.016, 4.407, 7.998], [-3.986, 4.402, 7.992], [-5.988, 2.869, 7.993], [-10.026, 2.858, 8.009], [-14.003, 2.83, 8.038], [-2.001, 2.823, 8.046], [-8.022, 5.781, 9.898], [-16.001, 5.652, 9.957], [-12.017, 5.702, 9.993], [-3.975, 5.692, 9.99], [-5.992, 1.287, 9.976], [-10.026, 1.332, 10.038], [-14.017, 1.261, 10.049], [-1.979, 1.259, 10.064], [-16.012, 4.24, 11.865], [-8.023, 4.58, 11.895], [-3.981, 4.285, 11.894], [-6.112, 2.934, 11.859], [-12.021, 4.318, 11.934], [-9.924, 2.905, 12.031], [-13.99, 2.707, 12.141], [-2.012, 2.664, 12.193], [-15.822, 5.214, 13.927], [-7.877, 5.5, 14.054], [-4.132, 5.008, 14.093], [-12.034, 5.023, 14.148], [-4.41, 1.712, 14.255], [-6.651, 2.046, 14.226], [-13.95, 1.273, 14.297], [-1.444, 1.47, 14.414], [-9.661, 2.26, 14.465], [-7.87, 3.356, 16.245], [-14.243, 3.38, 16.285], [-1.406, 3.394, 16.295], [-6.183, 0.51, 16.269], [-4.634, 3.376, 16.299], [-11.07, 3.388, 16.355], [-15.811, 0.59, 16.312], [-3.034, 0.541, 16.311], [-9.498, 0.525, 16.343], [-12.662, 0.517, 16.431], [-7.853, 1.46, 17.579], [-6.239, 4.324, 17.588], [-9.466, 4.3, 17.594], [-15.841, 4.332, 17.622], [-3.035, 4.319, 17.616], [-11.059, 1.478, 17.657], [-4.649, 1.482, 17.658], [-1.424, 1.513, 17.649], [-12.679, 4.338, 17.668], [-14.252, 1.521, 17.678], [-7.852, 5.279, 18.854], [-6.27, 2.436, 18.875], [-9.452, 2.428, 18.901], [-1.442, 5.284, 18.88], [-4.635, 5.284, 18.878], [-3.04, 2.444, 18.892], [-15.847, 2.447, 18.934], [-14.268, 5.288, 18.906], [-12.644, 2.454, 18.922], [-11.047, 5.288, 18.923], [-4.644, 3.39, 20.22], [-3.038, 0.535, 20.235], [-7.84, 3.403, 20.207], [-6.244, 0.531, 20.206], [-11.059, 3.388, 20.255], [-9.444, 0.534, 20.232], [-14.254, 3.39, 20.257], [-12.662, 0.534, 20.264], [-1.449, 3.395, 20.241], [-15.861, 0.527, 20.261], [-7.847, 1.48, 21.577], [-6.246, 4.349, 21.586], [-11.051, 1.477, 21.615], [-9.439, 4.337, 21.583], [-14.258, 1.476, 21.636], [-12.678, 4.33, 21.63], [-1.448, 1.479, 21.621], [-15.86, 4.349, 21.629], [-4.644, 1.484, 21.589], [-3.026, 4.337, 21.605], [-6.238, 2.456, 22.877], [-4.625, 5.304, 22.889], [-9.454, 2.457, 22.892], [-7.847, 5.304, 22.874], [-12.664, 2.426, 22.91], [-11.066, 5.295, 22.899], [-15.856, 2.438, 22.927], [-14.259, 5.291, 22.928], [-3.035, 2.434, 22.903], [-1.442, 5.291, 22.923], [-9.447, 0.549, 24.146], [-7.845, 3.408, 24.15], [-12.679, 0.551, 24.212], [-11.072, 3.401, 24.184], [-15.853, 0.534, 24.231], [-14.253, 3.401, 24.237], [-3.026, 0.545, 24.202], [-1.442, 3.405, 24.234], [-6.241, 0.554, 24.138], [-4.626, 3.401, 24.172], [-7.848, 1.532, 25.464], [-6.232, 4.366, 25.483], [-11.062, 1.491, 25.529], [-9.46, 4.365, 25.483], [-14.255, 1.478, 25.615], [-12.685, 4.335, 25.556], [-1.445, 1.478, 25.605], [-15.853, 4.354, 25.62], [-4.632, 1.493, 25.524], [-3.013, 4.336, 25.549]]}}, {"contact_face": "(100)", "contact_strains_percent": [1.1, -4.4], "area_angstrom2": 91.5, "formula": "Ga24In28N54P52Zr56", "electron_barrier_eV": 0.68, "hole_barrier_eV": 1.05, "interface_energy_J_per_m2": 1.25, "k_mesh": [4, 4, 1], "largest_force_eV_per_angstrom": 0.088, "relaxation_settled": true, "thickest_mixed_layer_angstrom": 0.0, "contact_atoms": 110, "contact_atoms_over_3.6_angstrom_from_the_semiconductors": 72, "structure_from_the_learned_potential": {"lattice_angstrom": [[8.004, 5.714, 0.0], [-8.004, 5.714, 0.0], [4.879, -1.59, 41.499]], "species": ["N", "N", "N", "N", "N", "Zr", "Zr", "N", "Zr", "Zr", "Zr", "Zr", "Zr", "Zr", "N", "N", "N", "Zr", "N", "Zr", "N", "Zr", "N", "N", "Zr", "N", "N", "N", "Zr", "Zr", "N", "Zr", "Zr", "N", "Zr", "Zr", "Zr", "In", "In", "In", "In", "P", "P", "P", "P", "P", "P", "P", "P", "Ga", "Ga", "Ga", "Ga", "In", "In", "In", "In", "P", "P", "P", "P", "Ga", "P", "Ga", "P", "Ga", "P", "Ga", "P", "P", "In", "P", "In", "P", "In", "P", "In", "Ga", "P", "Ga", "P", "Ga", "P", "Ga", "P", "P", "In", "P", "In", "P", "In", "P", "In", "Ga", "P", "Ga", "P", "Ga", "P", "Ga", "P", "P", "In", "P", "In", "P", "In", "P", "In", "Ga", "P", "Ga", "P", "Ga", "P", "Ga", "P", "P", "P", "P", "P", "In", "In", "In", "In", "Ga", "Ga", "Ga", "Ga", "P", "P", "P", "P", "P", "P", "P", "P", "In", "In", "In", "In", "Zr", "Zr", "Zr", "N", "Zr", "Zr", "Zr", "N", "Zr", "N", "N", "N", "Zr", "N", "N", "Zr", "N", "Zr", "N", "Zr", "N", "N", "N", "Zr", "Zr", "Zr", "Zr", "Zr", "Zr", "N", "Zr", "Zr", "N", "N", "N", "N", "N", "N", "N", "N", "N", "N", "N", "N", "N", "N", "Zr", "Zr", "Zr", "Zr", "Zr", "Zr", "Zr", "Zr", "Zr", "N", "N", "N", "N", "N", "N", "N", "N", "N", "Zr", "Zr", "Zr", "Zr", "Zr", "Zr", "Zr", "Zr", "Zr"], "cartesian_positions_angstrom": [[-0.648, 9.737, -17.212], [-4.215, 4.659, -17.222], [2.008, 7.834, -17.255], [-1.552, 2.743, -17.25], [-2.43, 7.208, -17.234], [-2.001, 4.98, -17.329], [0.682, 3.068, -17.307], [0.23, 5.295, -17.225], [-0.215, 7.532, -17.308], [4.224, 8.151, -17.296], [-2.865, 9.427, -17.288], [6.901, 6.224, -17.286], [-4.653, 6.878, -17.294], [1.568, 10.056, -17.291], [2.906, 3.385, -17.174], [-6.876, 6.56, -17.17], [4.679, 5.926, -17.157], [2.455, 5.609, -17.233], [0.629, 3.083, -15.091], [-1.542, 2.734, -15.032], [4.213, 8.181, -15.082], [-2.421, 7.201, -14.999], [-0.202, 7.525, -15.062], [-2.859, 9.45, -15.064], [1.999, 7.84, -14.999], [1.576, 10.063, -15.035], [-4.607, 6.834, -15.033], [-2.016, 4.978, -15.032], [0.162, 5.268, -14.966], [-6.877, 6.566, -14.921], [6.93, 6.206, -15.018], [2.921, 3.367, -14.914], [4.712, 5.919, -14.85], [2.42, 5.618, -14.751], [-4.19, 4.666, -14.786], [-0.635, 9.741, -14.672], [2.15, 5.766, -12.41], [1.885, 2.509, -12.192], [-2.129, 2.675, -12.12], [-1.947, 8.318, -12.16], [2.008, 8.773, -12.105], [0.01, 4.452, -12.078], [4.162, 4.417, -12.013], [-0.058, 10.226, -12.048], [-3.941, 4.546, -12.053], [2.022, 7.03, -10.062], [-6.018, 7.008, -9.99], [6.017, 7.062, -9.962], [-1.999, 7.04, -9.986], [-0.046, 5.702, -10.011], [-0.036, 11.424, -10.016], [-4.0, 5.726, -10.031], [4.077, 5.706, -9.939], [1.994, 2.849, -8.008], [-1.988, 8.576, -7.993], [2.016, 8.596, -7.991], [-1.995, 2.886, -7.974], [0.017, 4.419, -8.01], [0.002, 10.121, -8.014], [-3.991, 4.424, -8.018], [3.998, 4.392, -7.985], [-4.002, 5.714, -6.003], [2.001, 7.021, -6.003], [8.004, 5.714, -6.003], [-2.001, 7.021, -6.003], [-0.0, 5.714, -6.003], [6.003, 7.021, -6.003], [4.002, 5.714, -6.003], [-6.003, 7.021, -6.003], [-4.002, 4.406, -4.002], [2.001, 8.57, -4.002], [-0.0, 10.119, -4.002], [-2.001, 8.57, -4.002], [-0.0, 4.406, -4.002], [-2.001, 2.857, -4.002], [4.002, 4.406, -4.002], [2.001, 2.857, -4.002], [-4.002, 5.714, -2.001], [2.001, 7.021, -2.001], [8.004, 5.714, -2.001], [-2.001, 7.021, -2.001], [-0.0, 5.714, -2.001], [6.003, 7.021, -2.001], [4.002, 5.714, -2.001], [-6.003, 7.021, -2.001], [-4.002, 4.406, 0.0], [2.001, 8.57, 0.0], [-0.0, 10.119, 0.0], [-2.001, 8.57, 0.0], [-0.0, 4.406, 0.0], [-2.001, 2.857, 0.0], [4.002, 4.406, 0.0], [2.001, 2.857, 0.0], [-4.002, 5.714, 2.001], [2.001, 7.021, 2.001], [8.004, 5.714, 2.001], [-2.001, 7.021, 2.001], [-0.0, 5.714, 2.001], [6.003, 7.021, 2.001], [4.002, 5.714, 2.001], [-6.003, 7.021, 2.001], [-4.002, 4.406, 4.002], [2.001, 8.57, 4.002], [-0.0, 10.119, 4.002], [-2.001, 8.57, 4.002], [-0.0, 4.406, 4.002], [-2.001, 2.857, 4.002], [4.002, 4.406, 4.002], [2.001, 2.857, 4.002], [-4.002, 5.714, 6.003], [2.001, 7.021, 6.003], [8.004, 5.714, 6.003], [-2.001, 7.021, 6.003], [0.0, 5.714, 6.003], [6.003, 7.021, 6.003], [4.002, 5.714, 6.003], [-6.003, 7.021, 6.003], [3.99, 4.39, 7.983], [-3.998, 4.422, 8.018], [-0.006, 10.116, 8.009], [0.009, 4.417, 8.009], [-2.002, 2.882, 7.978], [2.01, 8.593, 7.991], [-1.997, 8.572, 7.994], [1.986, 2.847, 8.008], [4.062, 5.691, 9.945], [-4.012, 5.717, 10.034], [-0.047, 11.416, 10.01], [-0.059, 5.696, 10.013], [-2.011, 7.032, 9.983], [6.002, 7.049, 9.962], [-6.031, 6.999, 9.985], [2.01, 7.022, 10.062], [-3.948, 4.537, 12.055], [-0.065, 10.216, 12.039], [4.138, 4.391, 12.014], [-0.001, 4.445, 12.079], [2.005, 8.769, 12.102], [-2.137, 2.667, 12.116], [-1.963, 8.306, 12.156], [1.853, 2.489, 12.19], [2.142, 5.76, 12.416], [-0.652, 9.738, 14.658], [-4.208, 4.663, 14.807], [2.402, 5.616, 14.751], [4.694, 5.917, 14.864], [2.904, 3.364, 14.918], [-6.896, 6.567, 14.926], [6.914, 6.199, 15.02], [0.145, 5.264, 14.969], [-2.031, 4.973, 15.027], [-4.624, 6.835, 15.029], [1.554, 10.058, 15.037], [1.98, 7.84, 15.003], [-0.219, 7.526, 15.065], [-2.874, 9.446, 15.065], [-2.437, 7.201, 14.996], [4.197, 8.178, 15.079], [-1.562, 2.732, 15.033], [0.611, 3.081, 15.087], [2.438, 5.606, 17.232], [4.664, 5.922, 17.163], [-6.893, 6.557, 17.179], [2.889, 3.383, 17.177], [1.548, 10.053, 17.3], [-4.67, 6.875, 17.295], [6.887, 6.219, 17.292], [-2.88, 9.424, 17.294], [4.208, 8.148, 17.301], [-0.231, 7.529, 17.312], [0.214, 5.292, 17.228], [0.664, 3.064, 17.31], [-2.016, 4.976, 17.327], [-2.446, 7.205, 17.234], [-1.569, 2.739, 17.253], [1.991, 7.832, 17.26], [-4.232, 4.657, 17.221], [-0.665, 9.735, 17.231], [2.443, 5.608, 19.568], [4.219, 8.147, 19.611], [-2.005, 4.973, 19.633], [-2.89, 9.418, 19.611], [6.891, 6.238, 19.61], [0.663, 3.069, 19.612], [-0.225, 7.515, 19.63], [1.552, 10.05, 19.624], [-4.67, 6.876, 19.609], [-0.67, 9.737, 19.627], [-6.894, 6.558, 19.584], [2.886, 3.387, 19.572], [1.995, 7.831, 19.594], [-4.229, 4.658, 19.61], [-2.449, 7.197, 19.596], [4.665, 5.922, 19.573], [-1.563, 2.749, 19.596], [0.219, 5.29, 19.584], [4.667, 5.928, 21.871], [-1.559, 2.749, 21.896], [0.223, 5.289, 21.885], [-0.668, 9.734, 21.937], [-6.897, 6.561, 21.882], [2.887, 3.386, 21.862], [2.001, 7.83, 21.895], [-4.225, 4.652, 21.898], [-2.449, 7.196, 21.886], [1.553, 10.05, 21.928], [-4.675, 6.876, 21.906], [-2.894, 9.418, 21.914], [4.221, 8.15, 21.893], [-2.001, 4.973, 21.92], [-0.225, 7.514, 21.93], [6.889, 6.242, 21.913], [0.665, 3.072, 21.892], [2.443, 5.61, 21.9]]}, "structure_relaxed_in_r2scan": {"lattice_angstrom": [[8.004, 5.714, 0.0], [-8.004, 5.714, 0.0], [4.878, -1.596, 41.494]], "species": ["N", "N", "N", "N", "N", "Zr", "Zr", "N", "Zr", "Zr", "Zr", "Zr", "Zr", "Zr", "N", "N", "N", "Zr", "N", "Zr", "N", "Zr", "N", "N", "Zr", "N", "N", "N", "Zr", "Zr", "N", "Zr", "Zr", "N", "Zr", "Zr", "Zr", "In", "In", "In", "In", "P", "P", "P", "P", "P", "P", "P", "P", "Ga", "Ga", "Ga", "Ga", "In", "In", "In", "In", "P", "P", "P", "P", "Ga", "P", "Ga", "P", "Ga", "P", "Ga", "P", "P", "In", "P", "In", "P", "In", "P", "In", "Ga", "P", "Ga", "P", "Ga", "P", "Ga", "P", "P", "In", "P", "In", "P", "In", "P", "In", "Ga", "P", "Ga", "P", "Ga", "P", "Ga", "P", "P", "In", "P", "In", "P", "In", "P", "In", "Ga", "P", "Ga", "P", "Ga", "P", "Ga", "P", "P", "P", "P", "P", "In", "In", "In", "In", "Ga", "Ga", "Ga", "Ga", "P", "P", "P", "P", "P", "P", "P", "P", "In", "In", "In", "In", "Zr", "Zr", "Zr", "N", "Zr", "Zr", "Zr", "N", "Zr", "N", "N", "N", "Zr", "N", "N", "Zr", "N", "Zr", "N", "Zr", "N", "N", "N", "Zr", "Zr", "Zr", "Zr", "Zr", "Zr", "N", "Zr", "Zr", "N", "N", "N", "N", "N", "N", "N", "N", "N", "N", "N", "N", "N", "N", "Zr", "Zr", "Zr", "Zr", "Zr", "Zr", "Zr", "Zr", "Zr", "N", "N", "N", "N", "N", "N", "N", "N", "N", "Zr", "Zr", "Zr", "Zr", "Zr", "Zr", "Zr", "Zr", "Zr"], "cartesian_positions_angstrom": [[-0.655, 9.74, -17.197], [-4.225, 4.662, -17.214], [2.001, 7.839, -17.273], [-1.555, 2.751, -17.252], [-2.441, 7.212, -17.229], [-2.008, 4.987, -17.305], [0.662, 3.077, -17.295], [0.219, 5.302, -17.244], [-0.225, 7.537, -17.299], [4.224, 8.166, -17.288], [-2.867, 9.431, -17.294], [6.897, 6.226, -17.287], [-4.653, 6.872, -17.299], [1.556, 10.057, -17.284], [2.897, 3.391, -17.196], [-6.885, 6.572, -17.18], [4.665, 5.937, -17.182], [2.442, 5.616, -17.17], [0.62, 3.09, -15.079], [-1.566, 2.739, -15.028], [4.205, 8.179, -15.065], [-2.428, 7.229, -14.991], [-0.212, 7.532, -15.064], [-2.872, 9.452, -15.058], [1.988, 7.852, -15.017], [1.578, 10.078, -15.029], [-4.626, 6.857, -15.034], [-2.023, 4.98, -15.02], [0.16, 5.274, -14.953], [-6.879, 6.577, -14.929], [6.911, 6.222, -15.028], [2.892, 3.358, -14.931], [4.703, 5.904, -14.9], [2.414, 5.627, -14.769], [-4.199, 4.686, -14.814], [-0.65, 9.755, -14.703], [2.172, 5.772, -12.498], [1.914, 2.519, -12.176], [-2.121, 2.638, -12.138], [-1.924, 8.28, -12.168], [1.997, 8.751, -12.104], [0.024, 4.496, -12.084], [4.151, 4.399, -11.977], [-0.09, 10.197, -12.057], [-3.949, 4.521, -12.062], [2.035, 7.007, -10.061], [-6.023, 6.987, -9.987], [6.012, 7.044, -9.964], [-1.998, 7.019, -9.978], [-0.025, 5.701, -10.008], [-0.037, 11.41, -10.025], [-3.999, 5.71, -10.041], [4.083, 5.672, -9.932], [1.988, 2.843, -8.02], [-1.988, 8.57, -8.002], [2.013, 8.593, -8.005], [-2.0, 2.881, -7.988], [0.013, 4.413, -8.004], [-0.001, 10.117, -8.01], [-3.996, 4.421, -8.015], [3.996, 4.379, -7.965], [-4.002, 5.714, -6.003], [2.001, 7.021, -6.003], [8.004, 5.714, -6.003], [-2.001, 7.021, -6.003], [0.0, 5.714, -6.003], [6.003, 7.021, -6.003], [4.002, 5.714, -6.003], [-6.003, 7.021, -6.003], [-4.002, 4.406, -4.002], [2.001, 8.57, -4.002], [0.0, 10.119, -4.002], [-2.001, 8.57, -4.002], [0.0, 4.406, -4.002], [-2.001, 2.857, -4.002], [4.002, 4.406, -4.002], [2.001, 2.857, -4.002], [-4.002, 5.714, -2.001], [2.001, 7.021, -2.001], [8.004, 5.714, -2.001], [-2.001, 7.021, -2.001], [0.0, 5.714, -2.001], [6.003, 7.021, -2.001], [4.002, 5.714, -2.001], [-6.003, 7.021, -2.001], [-4.002, 4.406, 0.0], [2.001, 8.57, 0.0], [0.0, 10.119, 0.0], [-2.001, 8.57, 0.0], [0.0, 4.406, 0.0], [-2.001, 2.857, 0.0], [4.002, 4.406, 0.0], [2.001, 2.857, 0.0], [-4.002, 5.714, 2.001], [2.001, 7.021, 2.001], [8.004, 5.714, 2.001], [-2.001, 7.021, 2.001], [0.0, 5.714, 2.001], [6.003, 7.021, 2.001], [4.002, 5.714, 2.001], [-6.003, 7.021, 2.001], [-4.002, 4.406, 4.002], [2.001, 8.57, 4.002], [0.0, 10.119, 4.002], [-2.001, 8.57, 4.002], [0.0, 4.406, 4.002], [-2.001, 2.857, 4.002], [4.002, 4.406, 4.002], [2.001, 2.857, 4.002], [-4.002, 5.714, 6.003], [2.001, 7.021, 6.003], [8.004, 5.714, 6.003], [-2.001, 7.021, 6.003], [0.0, 5.714, 6.003], [6.003, 7.021, 6.003], [4.002, 5.714, 6.003], [-6.003, 7.021, 6.003], [3.996, 4.378, 7.963], [-3.997, 4.423, 8.017], [-0.004, 10.119, 8.014], [0.01, 4.41, 8.004], [-2.003, 2.878, 7.99], [2.01, 8.596, 8.003], [-1.988, 8.568, 8.003], [1.987, 2.843, 8.019], [4.077, 5.67, 9.931], [-4.0, 5.712, 10.044], [-0.038, 11.404, 10.036], [-0.031, 5.701, 10.006], [-1.998, 7.024, 9.984], [6.008, 7.039, 9.965], [-6.026, 6.986, 9.983], [2.03, 7.005, 10.057], [-3.956, 4.517, 12.062], [-0.082, 10.22, 12.086], [4.138, 4.39, 11.975], [0.018, 4.495, 12.087], [1.988, 8.751, 12.103], [-2.13, 2.639, 12.134], [-1.911, 8.297, 12.174], [1.9, 2.509, 12.175], [2.162, 5.768, 12.485], [-0.668, 9.742, 14.771], [-4.213, 4.673, 14.82], [2.402, 5.618, 14.752], [4.691, 5.894, 14.891], [2.88, 3.347, 14.946], [-6.894, 6.561, 14.896], [6.89, 6.221, 15.021], [0.141, 5.266, 14.961], [-2.039, 4.971, 15.014], [-4.637, 6.84, 15.016], [1.575, 10.061, 15.039], [1.977, 7.836, 15.012], [-0.219, 7.507, 15.058], [-2.893, 9.44, 15.06], [-2.442, 7.218, 14.973], [4.19, 8.158, 15.07], [-1.569, 2.713, 15.02], [0.609, 3.073, 15.082], [2.425, 5.603, 17.173], [4.652, 5.925, 17.175], [-6.898, 6.562, 17.165], [2.884, 3.373, 17.191], [1.541, 10.049, 17.289], [-4.673, 6.858, 17.279], [6.89, 6.22, 17.29], [-2.881, 9.415, 17.302], [4.211, 8.155, 17.288], [-0.238, 7.522, 17.3], [0.206, 5.288, 17.239], [0.649, 3.056, 17.297], [-2.018, 4.976, 17.29], [-2.458, 7.199, 17.225], [-1.573, 2.74, 17.254], [1.99, 7.83, 17.273], [-4.236, 4.648, 17.222], [-0.669, 9.726, 17.167], [2.433, 5.603, 19.584], [4.21, 8.14, 19.605], [-2.01, 4.97, 19.637], [-2.898, 9.416, 19.624], [6.88, 6.236, 19.637], [0.659, 3.067, 19.608], [-0.236, 7.514, 19.633], [1.548, 10.046, 19.638], [-4.683, 6.881, 19.625], [-0.677, 9.734, 19.554], [-6.9, 6.552, 19.559], [2.88, 3.389, 19.537], [1.99, 7.826, 19.583], [-4.236, 4.654, 19.594], [-2.455, 7.192, 19.568], [4.653, 5.922, 19.563], [-1.573, 2.749, 19.571], [0.215, 5.29, 19.576], [4.659, 5.928, 21.856], [-1.569, 2.751, 21.871], [0.212, 5.293, 21.858], [-0.679, 9.732, 21.916], [-6.907, 6.554, 21.864], [2.88, 3.385, 21.842], [1.992, 7.825, 21.872], [-4.236, 4.65, 21.875], [-2.455, 7.195, 21.869], [1.536, 10.059, 21.932], [-4.686, 6.876, 21.93], [-2.9, 9.413, 21.896], [4.213, 8.148, 21.892], [-2.006, 4.973, 21.946], [-0.236, 7.519, 21.926], [6.888, 6.24, 21.925], [0.659, 3.062, 21.89], [2.436, 5.601, 21.953]]}}], "notes_on_the_results": {"notes": ["the search could add or remove atoms at the chemical potentials given, as if from a reservoir, and the interface energy includes what that gained; had the two crystals been their only source, with pure elements left over or the alloy's proportions shifted, the same cells would give 2.69 J/m², or less if those elements reacted in turn"]}, "run_times": ["structure search with the learned potential PET-MAD, 4 runs (100 to 231 atoms): 470 to 885 s each on 16 vCPUs (AMD EPYC, Intel Xeon).", "r²SCAN relaxation of a contact's cell in our DFT code (100 atoms): 70 s on 16 vCPUs (AMD EPYC).", "r²SCAN single point of a contact's cell in our DFT code (100 atoms): 64 s on 16 vCPUs (AMD EPYC).", "r²SCAN single point of the bulk semiconductor in our DFT code (4 atoms): 9 s on 16 vCPUs (Intel Xeon).", "r²SCAN single points of the bulk references in our DFT code, 3 runs (2 to 4 atoms): 4 s each on 8 vCPUs (AMD EPYC, Intel Xeon).", "r²SCAN single points of the bulk references in our DFT code, 4 runs (1 to 4 atoms): 5 to 7 s each on 16 vCPUs (AMD EPYC).", "r²SCAN relaxation of a contact's cell in our DFT code, 2 runs (214 to 231 atoms): 173 to 589 s each on 32 vCPUs (AMD EPYC).", "r²SCAN single point of a contact's cell in our DFT code (231 atoms): 146 s on 60 vCPUs (AMD EPYC).", "r²SCAN single point of a contact's cell in our DFT code (214 atoms): 258 s on 32 vCPUs (AMD EPYC)."]}